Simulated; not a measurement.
{"formula": "Y3NS3", "space_group": "Pnma", "property": "spin–orbit splittings at the band edges", "method": {"name": "r²SCAN with spin–orbit coupling", "program": "dft", "known_error": "In our tests on 11 semiconductors with no atom heavier than tellurium, r²SCAN's split-off energies were typically 5% under the measured ones (in Carrier and Wei, arXiv:cond-mat/0403409), while its gaps are usually too narrow, and its spin splittings have had only one test against measurement (Sakano et al., arXiv:1205.3005)."}, "notes": ["The bands, and so the gap, were made self-consistent with spin–orbit coupling, with no atom moved.", "The crystal has an inversion, which with time reversal keeps every level twofold, so no band's spins are split.", "The remaining notes are on the crystal's structure and ground state.", "The gap in r²SCAN is typically 20 to 30% too narrow, by our tests."], "caution": "The crystal's structure or ground state is in some doubt; see the notes after the results.", "values": {"r²SCAN_gap_without_the_coupling_eV": 1.82, "r²SCAN_gap_with_the_coupling_eV": 1.81, "valence_top_at": "Γ", "conduction_bottom_at": "Γ", "valence_spin_splitting_meV": 0, "valence_spin_splitting_coefficient_α_eV_Å": 0, "conduction_spin_splitting_meV": 0, "conduction_spin_splitting_coefficient_α_eV_Å": 0}, "structure": {"cell": {"a": 11.947, "b": 3.82, "c": 12.906}, "sites": [["Y", "4c", 0.0486, 0.25, 0.1419], ["Y", "4c", 0.0644, 0.25, 0.6324], ["Y", "4c", 0.2101, 0.25, 0.8589], ["N", "4c", 0.033, 0.25, 0.798], ["S", "4c", 0.0947, 0.25, 0.4033], ["S", "4c", 0.2764, 0.25, 0.1919], ["S", "4c", 0.3673, 0.25, 0.4904]], "relaxed_in": "r²SCAN", "starting_structure": "a calculated one from the Alexandria database"}, "ground_state": {"method": "r²SCAN", "program": "dft", "energy_above_hull_meV_per_atom": 9, "magnetic_order": "none"}, "notes_on_the_results": {"notes": ["Without the coupling, neither edge is a threefold level that lies clear of the other bands, so no split-off energy is given.", "The remaining notes are on the crystal's structure and ground state.", "Learned potentials relaxed some other structures of this formula and put them higher, and DFT didn't calculate them, so one may still be lower."]}, "run_times": {"this_property": ["r²SCAN+SOC single point with band energies (28 atoms, 20 k-points, with a search for the band edges over many further k-points): 23 s on 16 vCPUs (AMD EPYC)."]}}